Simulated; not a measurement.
{"formula": "Ag2BiCl5", "space_group": "C2/c", "property": "electric field gradients and quadrupole couplings", "method": {"name": "r²SCAN+rVV10", "program": "dft", "known_error": "In our tests on 74 crystals, 83 quadrupole couplings of various elements lay typically 10% from the measured ones, and within 25% four times in five, though small ones can be far off."}, "notes": ["The gradients are for atoms at rest. Vzz is the tensor's principal value of largest size. A coupling is the size of eQVzz/h, for the isotope's tabulated quadrupole moment Q (Stone, IAEA, INDC(NDS)-0833, 2021, and for Bi arXiv:2503.19488). A site's number counts its element's sites in the structure's order. The gradients are calculated with harder PAW data than usual, which can change the gradients at elements other than Bi by about a tenth.", "Spin–orbit coupling is left out, which can move the gradients at and beside Bi. In our tests it moved some heavy elements' by next to nothing, and Bi's in Bi₂Se₃ by over half.", "The remaining notes are on the crystal's structure and ground state.", "r²SCAN+rVV10 puts Cu's and Ag's filled d levels too high, so such a compound's gap is typically 1 to 2 eV too narrow, and can close.", "With spin–orbit coupling a gap in r²SCAN+rVV10 is usually too narrow, so it needn't be nearer the real one than the gap without."], "caution": "Some of these results are doubtful; see the notes after them.", "values": {"sites": {"Ag": {"Vzz_1e21_V_per_m2": 3.34, "asymmetry": 0.55}, "Bi": {"Vzz_1e21_V_per_m2": 20.0, "asymmetry": 0.56, "Vzz_axis": "towards a neighbouring Cl", "isotope": "209Bi", "quadrupole_coupling_size_MHz": 204, "highest_NQR_line_MHz": 33.1}, "Cl1": {"Vzz_1e21_V_per_m2": -10.4, "asymmetry": 0.7, "isotope": "35Cl", "quadrupole_coupling_size_MHz": 20.6, "highest_NQR_line_MHz": 11.1}, "Cl2": {"Vzz_1e21_V_per_m2": 6.99, "asymmetry": 0.71, "isotope": "35Cl", "quadrupole_coupling_size_MHz": 13.8, "highest_NQR_line_MHz": 7.46}, "Cl3": {"Vzz_1e21_V_per_m2": -9.44, "asymmetry": 0.85, "isotope": "35Cl", "quadrupole_coupling_size_MHz": 18.6, "highest_NQR_line_MHz": 10.4}}}, "structure": {"cell": {"a": 12.66, "b": 7.077, "c": 9.706, "beta": 108.8}, "sites": [["Ag", "8f", 0.1231, 0.4771, 0.1912], ["Bi", "4a", 0, 0, 0], ["Cl", "4e", 0, 0.8116, 0.25], ["Cl", "8f", 0.0921, 0.3266, 0.4436], ["Cl", "8f", 0.2017, 0.1482, 0.1389]], "relaxed_in": "r²SCAN+rVV10", "starting_structure": "a calculated one from the Alexandria database"}, "ground_state": {"method": "r²SCAN+rVV10", "program": "dft", "energy_above_hull_meV_per_atom": 24, "magnetic_order": "none"}, "notes_on_the_results": {"notes": ["By Löwdin's projections, Bi's p orbital along the axis of Vzz holds 0.58 electrons, and the two across it 0.62 each on average. These counts move charge from anions to cations, so they compare only between sites with like neighbours, and to about 0.03 electron. In our tests an imbalance of under 0.2 electron followed the gradient poorly.", "Where the asymmetry is near 1, Vzz's sign and axis say little."]}, "run_times": {"this_property": ["r²SCAN+rVV10 single point with electric field gradients (16 atoms, 98 k-points, 800 eV cutoff): 27 s on 16 vCPUs (Intel Xeon).", "r²SCAN+rVV10 single point (16 atoms, 98 k-points): 24 s on 16 vCPUs (Intel Xeon).", "Together these used 14 vCPU-minutes."]}}